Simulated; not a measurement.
{"material": "TaN on In₂AsP(001)", "family": "semiconductors under one contact", "design": {"semiconductor": "In2AsP", "face": "(001)", "contact": "TaN"}, "name": "TaN on In₂AsP(001)", "semiconductor": "In2AsP", "semiconductor_face": "(001)", "contact": "TaN", "contact_structure": "rock salt", "contact_space_group": "Fm-3m", "spin": "none, so any magnetic order is left out", "terminating_element": null, "segregated_element": null, "method": "Periodic cells of alternating semiconductor and contact, each with two interfaces and its own orientation of the contact, which takes the strain. The learned potential PET-MAD chose each cell's endings and arrangement. Our DFT code then relaxed all but the semiconductor's middle in r²SCAN (PAW, 480 eV). That build's own runs of the bulk crystals set its energies and levels against tables of the crystals' lattices, energies of formation and HSE06 band edges. Those tables and the comparison with measurements were made beforehand, with older builds of our DFT code. A barrier joins r²SCAN's Fermi level to the bulk's HSE06 band edges through the electrostatic potential in that middle, with spin–orbit coupling in the valence edge. It and the interface energy are means of the cell's two interfaces. The interface energy is against the bulk semiconductor and a bulk supercell of the strained contact that is free to distort, at the chemical potentials given, which are in the middle of any range that is left free, and against the pure element for any added atoms. That supercell has the area in which the cell was searched, and is at least 8 Å thick. The interface energy with no reservoir has each cell at the potentials that favour it least, of those that the two crystals allow with the difference between the two mixed elements held as given. A relaxation has settled once its forces are under 0.12 eV/Å and the next step promises under 0.03 eV, or once they are under 0.35 eV/Å and two steps have gained under 0.03 eV.", "check_against_measurements": {"summary": "The calculated electron barriers were compared with 84 published values, for cleanly laid metals and a few silicides on 16 semiconductors, and their difference between two semiconductors under one contact was 0.42 eV off (root mean square), or 0.38 eV without two partly finished cases. Diamond, SiC, GaN and ZnO were then set aside, as their barriers had been 0.6 to 1.2 eV off in separate checks of changing the contact, and on the other eleven it was 0.30 eV off, against 0.58 eV for predicting none, with barriers that were 0.16 eV too low on average, and nearly 0.4 eV on ZnS, ZnTe and CdTe. The difference between two contacts on one III–V crystal was worse than predicting none, and so was that between two nitrides or other such compounds on Si or Ge. On Ge, counting a later comparison, six of the seven contacts that were calculated under 0.35 eV measure 0.49 to 0.60. The ordered alloys, InAs, GaSb, AlSb, AlP, BP, BAs, BeTe, CdSe, the polar faces of CdS, compound contacts on any of these but Si and Ge, hole barriers, interface energies and the effect of changing the face are unchecked.", "properties": {"electron barrier": {"bar": "missed, with an error in a change of 0.42 eV, against a bar of 0.40 and 1.50 for predicting no change, once two partly finished cases are counted", "least_change_taken_as_resolved": "0.45 eV"}}, "failed": {"a barrier's change between two contacts on one III–V crystal": "an error in a change of 0.22 eV, against a bar of 0.40 and 0.17 for predicting no change", "a barrier's change between two nitrides or other such compounds on Si or Ge": "an error in a change of 0.36 eV, against a bar of 0.40 and 0.26 for predicting no change"}}, "notes": ["arsenic's chemical potential is against its layers as r²SCAN relaxed them, which lie much further apart than in grey arsenic", "every interface is clean and at 0 K; the search lets the outer 3 to 4 Å of each crystal mix, which for a reactive metal can take up most or all of the contact, as that may be only 11 Å thick", "the search is short and can miss the lowest arrangement, and the barriers have no image lowering or band bending", "the k-mesh is shifted to leave out the zone's centre, so states at a band's very edge aren't sampled; a negative barrier means that the Fermi level lies in the band, and its size is rough", "VASP supplied the band edges' small steps from the k-mesh to the true extrema, and the spin–orbit shift", "the two mixed elements' chemical potentials differ as the energies of formation of InAs and InP do, or as nearly as the contact allows", "In₂AsP is an ordered crystal, which stands for the alloy with equal parts"], "caution": "Some of these results are doubtful; see the notes after them.", "electron_barrier_eV": 0.07, "hole_barrier_eV": 0.68, "hse06_band_gap_eV": 0.75, "interface_energy_J_per_m2": 0.95, "interface_energy_with_no_reservoir_J_per_m2": 1.38, "values_are": "means over the cells", "cells_without_a_result": 0, "barrier_standard_error_eV": 0.08, "barrier_standard_error_is": "from these cells' scatter", "chemical_potentials_against_the_elements_eV": {"In": -0.37, "As": -0.39, "P": -0.37, "Ta": -0.96, "N": -0.96}, "cells": [{"contact_face": "(100)", "contact_strains_percent": [-3.4, -3.4], "area_angstrom2": 36.1, "formula": "As11In18N24P11Ta23", "electron_barrier_eV": -0.12, "hole_barrier_eV": 0.87, "interface_energy_J_per_m2": 1.01, "rough_electron_barriers_at_the_semiconductors_upper_and_lower_faces_from_the_field_in_its_middle_eV": [-0.23, -0.01], "k_mesh": [4, 4, 1], "largest_force_eV_per_angstrom": 0.102, "relaxation_settled": true, "thickest_mixed_layer_angstrom": 0.0, "contact_atoms": 47, "contact_atoms_over_3.6_angstrom_from_the_semiconductors": 32, "structure_from_the_learned_potential": {"lattice_angstrom": [[4.247, 4.248, 0.0], [-4.247, 4.248, 0.0], [1.647, -0.002, 43.779]], "species": ["N", "N", "N", "Ta", "Ta", "Ta", "Ta", "N", "N", "N", "N", "N", "Ta", "Ta", "Ta", "P", "P", "As", "In", "In", "As", "As", "In", "In", "P", "P", "In", "In", "As", "As", "In", "In", "P", "P", "In", "In", "As", "As", "In", "In", "P", "P", "In", "In", "As", "As", "In", "In", "P", "P", "In", "In", "As", "P", "As", "Ta", "Ta", "Ta", "Ta", "N", "N", "N", "N", "N", "N", "Ta", "Ta", "Ta", "Ta", "N", "N", "N", "N", "N", "N", "Ta", "Ta", "Ta", "Ta", "N", "N", "N", "N", "Ta", "Ta", "Ta", "Ta"], "cartesian_positions_angstrom": [[2.315, 4.246, -18.369], [0.172, 6.368, -18.239], [0.171, 2.123, -18.273], [-1.956, 2.141, -18.484], [-4.029, 4.232, -18.457], [0.171, 4.258, -18.461], [-1.945, 6.347, -18.47], [-1.927, 4.245, -18.29], [-1.918, 2.03, -16.383], [-1.97, 6.466, -16.353], [0.09, 8.485, -16.302], [0.31, 4.25, -16.272], [0.179, 2.135, -16.119], [0.231, 6.37, -15.872], [2.33, 4.234, -15.658], [1.525, 5.819, -13.738], [-0.458, 2.056, -13.63], [-1.178, 6.832, -13.702], [0.159, 4.179, -12.133], [-4.252, 4.262, -12.044], [-2.061, 4.278, -10.61], [2.156, 4.242, -10.395], [2.128, 2.094, -8.939], [2.116, 6.424, -8.963], [0.0, 6.372, -7.501], [0.0, 2.124, -7.501], [0.0, 0.0, -6.048], [0.0, 4.248, -6.048], [2.124, 4.248, -4.501], [-2.124, 4.248, -4.501], [2.124, 2.124, -2.952], [2.124, 6.372, -2.952], [0.0, 6.372, -1.5], [0.0, 2.124, -1.5], [0.0, 0.0, -0.047], [0.0, 4.248, -0.047], [2.124, 4.248, 1.5], [-2.124, 4.248, 1.5], [2.124, 2.124, 3.048], [2.124, 6.372, 3.048], [0.0, 6.372, 4.501], [0.0, 2.124, 4.501], [0.0, 0.0, 5.954], [0.0, 4.248, 5.954], [2.124, 4.248, 7.501], [-2.124, 4.248, 7.501], [2.119, 2.117, 9.009], [2.118, 6.379, 9.069], [0.046, 2.12, 10.498], [-0.056, 6.367, 10.506], [0.043, 4.247, 11.984], [4.188, 4.249, 11.977], [-2.106, 3.302, 13.454], [2.148, 5.124, 13.482], [2.017, 2.095, 13.99], [-0.261, 2.11, 15.873], [1.872, 4.175, 15.82], [-2.378, 4.296, 15.871], [-0.301, 6.354, 16.091], [-0.244, 4.235, 16.257], [3.988, 4.232, 16.257], [1.83, 6.351, 16.353], [1.822, 2.121, 16.596], [-0.288, 6.36, 18.262], [-2.394, 4.231, 18.247], [1.875, 6.357, 18.573], [3.975, 4.279, 18.562], [-0.271, 4.191, 18.563], [1.794, 2.114, 18.657], [1.853, 4.241, 18.27], [-0.291, 2.112, 17.988], [-0.275, 4.248, 20.928], [1.844, 2.118, 21.034], [1.822, 6.362, 20.983], [3.97, 4.226, 20.924], [1.848, 4.239, 20.599], [-0.292, 6.359, 20.601], [-0.287, 2.112, 20.671], [-2.398, 4.237, 20.593], [-0.294, 2.111, 22.865], [-2.404, 4.24, 22.868], [1.849, 4.244, 22.893], [-0.289, 6.364, 22.854], [1.837, 2.114, 23.248], [-0.281, 4.242, 23.219], [3.974, 4.23, 23.203], [1.828, 6.368, 23.242]]}, "structure_relaxed_in_r2scan": {"lattice_angstrom": [[4.247, 4.248, 0.0], [-4.247, 4.248, 0.0], [1.47, -0.012, 43.841]], "species": ["N", "N", "N", "Ta", "Ta", "Ta", "Ta", "N", "N", "N", "N", "N", "Ta", "Ta", "Ta", "P", "P", "As", "In", "In", "As", "As", "In", "In", "P", "P", "In", "In", "As", "As", "In", "In", "P", "P", "In", "In", "As", "As", "In", "In", "P", "P", "In", "In", "As", "As", "In", "In", "P", "P", "In", "In", "As", "P", "As", "Ta", "Ta", "Ta", "Ta", "N", "N", "N", "N", "N", "N", "Ta", "Ta", "Ta", "Ta", "N", "N", "N", "N", "N", "N", "Ta", "Ta", "Ta", "Ta", "N", "N", "N", "N", "Ta", "Ta", "Ta", "Ta"], "cartesian_positions_angstrom": [[2.401, 4.221, -18.342], [0.272, 6.35, -18.279], [0.277, 2.106, -18.281], [-1.857, 2.107, -18.475], [-3.948, 4.212, -18.456], [0.265, 4.245, -18.448], [-1.84, 6.341, -18.452], [-1.841, 4.228, -18.304], [-1.85, 1.986, -16.374], [-1.861, 6.468, -16.36], [0.161, 8.458, -16.288], [0.398, 4.234, -16.271], [0.263, 2.117, -16.107], [0.305, 6.366, -15.846], [2.403, 4.208, -15.64], [1.567, 5.834, -13.729], [-0.463, 2.048, -13.631], [-1.179, 6.774, -13.677], [0.147, 4.217, -12.158], [-4.274, 4.242, -12.018], [-2.057, 4.266, -10.61], [2.127, 4.243, -10.397], [2.129, 2.091, -8.941], [2.117, 6.417, -8.958], [0.0, 6.372, -7.501], [0.0, 2.124, -7.501], [0.0, 0.0, -6.048], [0.0, 4.248, -6.048], [2.124, 4.248, -4.501], [-2.124, 4.248, -4.501], [2.124, 2.124, -2.952], [2.124, 6.372, -2.952], [0.0, 6.372, -1.5], [0.0, 2.124, -1.5], [0.0, 0.0, -0.047], [0.0, 4.248, -0.047], [2.124, 4.248, 1.5], [-2.124, 4.248, 1.5], [2.124, 2.124, 3.048], [2.124, 6.372, 3.048], [0.0, 6.372, 4.501], [0.0, 2.124, 4.501], [0.0, 0.0, 5.954], [0.0, 4.248, 5.954], [2.124, 4.248, 7.501], [-2.124, 4.248, 7.501], [2.154, 2.12, 9.021], [2.162, 6.378, 9.073], [0.086, 2.145, 10.505], [-0.008, 6.386, 10.526], [0.069, 4.268, 12.025], [4.235, 4.272, 11.995], [-2.044, 3.252, 13.463], [2.229, 5.139, 13.496], [2.005, 2.073, 13.945], [-0.35, 2.092, 15.71], [1.728, 4.174, 15.783], [-2.518, 4.275, 15.859], [-0.417, 6.337, 15.939], [-0.366, 4.235, 16.239], [3.865, 4.206, 16.226], [1.711, 6.333, 16.31], [1.743, 2.115, 16.512], [-0.373, 6.346, 18.332], [-2.499, 4.22, 18.249], [1.823, 6.343, 18.524], [3.877, 4.31, 18.522], [-0.38, 4.137, 18.526], [1.673, 2.103, 18.595], [1.745, 4.224, 18.312], [-0.381, 2.099, 17.839], [-0.362, 4.24, 20.955], [1.771, 2.098, 21.01], [1.731, 6.342, 20.953], [3.877, 4.2, 20.935], [1.753, 4.216, 20.593], [-0.371, 6.343, 20.584], [-0.38, 2.099, 20.724], [-2.486, 4.224, 20.586], [-0.377, 2.1, 22.934], [-2.486, 4.215, 22.922], [1.758, 4.221, 22.968], [-0.37, 6.341, 22.972], [1.746, 2.088, 23.293], [-0.371, 4.216, 23.273], [3.892, 4.225, 23.273], [1.75, 6.344, 23.262]]}}, {"contact_face": "(100)", "contact_strains_percent": [-3.4, -3.4], "area_angstrom2": 90.2, "formula": "As25In45N60P26Ta58", "electron_barrier_eV": 0.03, "hole_barrier_eV": 0.72, "interface_energy_J_per_m2": 1.01, "k_mesh": [4, 4, 1], "largest_force_eV_per_angstrom": 0.15, "relaxation_settled": true, "thickest_mixed_layer_angstrom": 0.0, "contact_atoms": 118, "contact_atoms_over_3.6_angstrom_from_the_semiconductors": 82, "structure_from_the_learned_potential": {"lattice_angstrom": [[-8.495, 4.248, 0.0], [-4.247, -8.496, 0.0], [1.752, 1.01, 43.382]], "species": ["N", "N", "N", "N", "Ta", "Ta", "Ta", "Ta", "Ta", "Ta", "Ta", "Ta", "Ta", "Ta", "N", "N", "N", "N", "N", "N", "N", "N", "N", "N", "N", "N", "Ta", "N", "N", "Ta", "N", "Ta", "Ta", "Ta", "Ta", "Ta", "Ta", "Ta", "N", "P", "P", "P", "P", "P", "In", "In", "In", "In", "In", "As", "As", "As", "As", "As", "In", "In", "In", "In", "In", "P", "P", "P", "P", "P", "In", "In", "In", "In", "In", "As", "As", "As", "As", "As", "In", "In", "In", "In", "In", "P", "P", "P", "P", "P", "In", "In", "In", "In", "In", "As", "As", "As", "As", "As", "In", "In", "In", "In", "In", "P", "P", "P", "P", "P", "In", "In", "In", "In", "In", "As", "As", "As", "As", "As", "In", "In", "In", "In", "In", "P", "P", "P", "P", "P", "In", "In", "In", "In", "In", "As", "As", "P", "As", "As", "As", "Ta", "N", "N", "Ta", "Ta", "Ta", "Ta", "Ta", "Ta", "Ta", "N", "N", "N", "N", "N", "N", "Ta", "N", "N", "N", "N", "N", "N", "N", "N", "Ta", "Ta", "Ta", "Ta", "Ta", "Ta", "Ta", "Ta", "Ta", "Ta", "N", "N", "N", "N", "N", "N", "N", "N", "N", "N", "N", "N", "N", "N", "Ta", "Ta", "Ta", "Ta", "Ta", "Ta", "Ta", "Ta", "Ta", "Ta", "N", "N", "N", "N", "N", "N", "N", "N", "N", "N", "Ta", "Ta", "Ta", "Ta", "Ta", "Ta", "Ta", "Ta", "Ta", "Ta"], "cartesian_positions_angstrom": [[-6.761, -1.572, -17.944], [-9.757, -1.141, -17.941], [-6.371, 1.41, -17.878], [-10.151, -4.105, -18.07], [-8.482, -2.824, -18.208], [-2.035, -0.682, -18.142], [-8.949, -5.806, -18.2], [-5.104, -0.278, -18.146], [-11.442, -2.464, -18.209], [-8.023, 0.098, -18.158], [-2.535, -3.703, -18.178], [-5.488, -3.238, -18.23], [-5.878, -6.319, -18.178], [-7.61, 3.156, -18.088], [-7.166, -4.576, -17.952], [-4.238, -4.966, -17.877], [-3.379, 0.974, -17.798], [-9.315, 1.8, -17.895], [-3.77, -1.956, -17.897], [-4.639, -7.926, -17.557], [-8.402, -2.792, -16.065], [-11.391, -2.414, -16.125], [-8.913, -5.802, -16.09], [-7.609, 3.104, -15.997], [-8.022, 0.056, -15.941], [-5.535, -3.247, -16.045], [-7.324, -4.533, -15.939], [-5.124, -0.248, -15.944], [-5.939, -6.229, -15.808], [-4.237, -4.972, -15.7], [-2.496, -3.745, -15.834], [-4.477, -7.904, -15.486], [-3.348, 0.995, -15.648], [-9.328, 1.796, -15.718], [-3.815, -1.995, -15.682], [-9.789, -1.354, -15.38], [-6.327, 1.552, -15.364], [-6.734, -1.592, -15.307], [-2.059, -0.724, -15.741], [-3.426, -6.132, -13.587], [-4.492, 1.879, -13.515], [-8.343, -1.941, -13.399], [-8.184, 1.946, -13.48], [-4.734, -2.033, -13.406], [-8.531, -4.291, -12.193], [-12.645, -4.269, -12.22], [-4.316, -4.209, -12.067], [-4.317, -0.033, -11.89], [-8.473, 0.038, -11.815], [-2.037, 0.0, -10.616], [-6.443, -4.324, -10.56], [-2.205, -4.177, -10.486], [-10.604, -4.211, -10.564], [-6.367, -0.003, -10.305], [-6.371, 2.194, -8.918], [-10.623, -2.088, -8.965], [-6.368, -6.416, -8.965], [-6.377, -2.208, -8.927], [-2.115, -2.069, -8.942], [-8.495, -6.372, -7.501], [-8.495, -2.124, -7.501], [-4.247, -6.372, -7.501], [-4.247, -2.124, -7.501], [-8.495, 2.124, -7.501], [-8.495, -4.248, -6.048], [-8.495, 0.0, -6.048], [-4.247, -4.248, -6.048], [-4.247, 0.0, -6.048], [0.0, 0.0, -6.048], [-10.618, -4.248, -4.501], [-10.618, 0.0, -4.501], [-6.371, -4.248, -4.501], [-6.371, 0.0, -4.501], [-2.124, -0.0, -4.501], [-6.371, 2.124, -2.952], [-10.618, -2.124, -2.952], [-6.371, -6.372, -2.952], [-6.371, -2.124, -2.952], [-2.124, -2.124, -2.952], [-8.495, -6.372, -1.5], [-8.495, -2.124, -1.5], [-4.247, -6.372, -1.5], [-4.247, -2.124, -1.5], [-8.495, 2.124, -1.5], [-8.495, -4.248, -0.047], [-8.495, 0.0, -0.047], [-4.247, -4.248, -0.047], [-4.247, 0.0, -0.047], [0.0, 0.0, -0.047], [-10.618, -4.248, 1.5], [-10.618, 0.0, 1.5], [-6.371, -4.248, 1.5], [-6.371, 0.0, 1.5], [-2.124, -0.0, 1.5], [-6.371, 2.124, 3.048], [-10.618, -2.124, 3.048], [-6.371, -6.372, 3.048], [-6.371, -2.124, 3.048], [-2.124, -2.124, 3.048], [-8.495, -6.372, 4.501], [-8.495, -2.124, 4.501], [-4.247, -6.372, 4.501], [-4.247, -2.124, 4.501], [-8.495, 2.124, 4.501], [-8.495, -4.248, 5.954], [-8.495, 0.0, 5.954], [-4.247, -4.248, 5.954], [-4.247, 0.0, 5.954], [0.0, 0.0, 5.954], [-10.618, -4.248, 7.501], [-10.618, 0.0, 7.501], [-6.371, -4.248, 7.501], [-6.371, 0.0, 7.501], [-2.124, -0.0, 7.501], [-6.422, 2.12, 9.059], [-10.674, -2.115, 9.02], [-6.389, -6.362, 9.046], [-6.284, -2.132, 9.009], [-2.117, -2.128, 9.064], [-8.465, -2.121, 10.305], [-4.216, -2.238, 10.547], [-8.524, -6.355, 10.505], [-4.281, -6.276, 10.536], [-8.524, 2.068, 10.602], [-4.321, -0.037, 11.832], [-8.394, -4.156, 11.808], [-4.177, -8.435, 11.876], [-8.592, -0.19, 11.963], [-4.117, -4.275, 12.282], [-10.488, -3.706, 13.39], [-2.155, 0.006, 13.434], [-10.43, -1.321, 13.509], [-6.425, -0.164, 13.459], [-6.477, -3.851, 13.604], [-2.276, -2.412, 13.812], [-6.697, -1.848, 15.526], [-8.778, -6.09, 15.579], [-7.551, 2.842, 15.988], [-6.255, 1.168, 15.724], [-10.063, -4.451, 15.946], [-3.337, 0.723, 15.729], [-9.825, -1.381, 15.991], [-9.248, 1.591, 16.018], [-7.07, -4.843, 15.966], [-4.588, -8.136, 16.189], [-5.849, -6.519, 16.12], [-8.388, -3.06, 16.168], [-8.005, -0.163, 16.165], [-5.006, -0.625, 16.146], [-11.365, -2.717, 16.27], [-2.036, -0.967, 16.394], [-3.726, -2.357, 16.093], [-5.462, -3.427, 16.301], [-2.459, -3.972, 16.352], [-6.204, 1.125, 17.798], [-10.055, -4.43, 18.104], [-3.354, 0.756, 17.811], [-9.286, 1.602, 18.204], [-7.168, -4.828, 18.14], [-0.251, 0.236, 18.217], [-2.083, -0.889, 18.524], [-5.87, -6.507, 18.316], [-11.366, -2.636, 18.432], [-8.386, -3.1, 18.424], [-5.439, -3.534, 18.461], [-4.997, -0.505, 18.46], [-7.899, -0.082, 18.445], [-4.585, 2.328, 18.553], [-2.486, -3.994, 18.489], [-7.462, 2.728, 18.456], [-9.613, -1.373, 18.204], [-3.733, -2.248, 18.242], [-4.171, -5.23, 18.31], [-6.691, -1.815, 18.212], [-2.498, -3.973, 20.904], [-8.011, -0.119, 20.85], [-5.007, -0.559, 20.892], [-2.034, -0.984, 20.944], [-11.408, -2.667, 20.866], [-8.393, -3.125, 20.76], [-5.444, -3.51, 20.895], [-7.606, 2.872, 20.792], [-4.603, 2.452, 20.844], [-5.869, -6.519, 21.118], [-10.133, -4.353, 20.45], [-7.1, -4.847, 20.495], [-4.234, -5.258, 20.546], [-9.686, -1.4, 20.486], [-6.293, 1.138, 20.599], [-3.301, 0.734, 20.629], [-0.391, 0.338, 20.484], [-6.716, -1.813, 20.503], [-3.732, -2.249, 20.528], [-9.285, 1.57, 20.501], [-9.682, -1.398, 22.707], [-6.749, -1.832, 22.756], [-3.736, -2.262, 22.784], [-9.242, 1.598, 22.814], [-10.129, -4.373, 22.609], [-7.147, -4.796, 22.754], [-4.18, -5.208, 22.884], [-6.303, 1.153, 22.792], [-3.354, 0.728, 22.849], [-0.349, 0.284, 22.838], [-4.627, 2.456, 23.169], [-5.881, -6.505, 23.235], [-11.38, -2.684, 23.083], [-8.443, -3.122, 23.075], [-5.034, -0.573, 23.144], [-2.043, -0.972, 23.189], [-7.528, 2.875, 23.213], [-5.461, -3.517, 23.154], [-2.462, -3.964, 23.167], [-8.005, -0.124, 23.137]]}, "structure_relaxed_in_r2scan": {"lattice_angstrom": [[-8.495, 4.248, 0.0], [-4.247, -8.496, 0.0], [1.511, 0.845, 43.664]], "species": ["N", "N", "N", "N", "Ta", "Ta", "Ta", "Ta", "Ta", "Ta", "Ta", "Ta", "Ta", "Ta", "N", "N", "N", "N", "N", "N", "N", "N", "N", "N", "N", "N", "Ta", "N", "N", "Ta", "N", "Ta", "Ta", "Ta", "Ta", "Ta", "Ta", "Ta", "N", "P", "P", "P", "P", "P", "In", "In", "In", "In", "In", "As", "As", "As", "As", "As", "In", "In", "In", "In", "In", "P", "P", "P", "P", "P", "In", "In", "In", "In", "In", "As", "As", "As", "As", "As", "In", "In", "In", "In", "In", "P", "P", "P", "P", "P", "In", "In", "In", "In", "In", "As", "As", "As", "As", "As", "In", "In", "In", "In", "In", "P", "P", "P", "P", "P", "In", "In", "In", "In", "In", "As", "As", "As", "As", "As", "In", "In", "In", "In", "In", "P", "P", "P", "P", "P", "In", "In", "In", "In", "In", "As", "As", "P", "As", "As", "As", "Ta", "N", "N", "Ta", "Ta", "Ta", "Ta", "Ta", "Ta", "Ta", "N", "N", "N", "N", "N", "N", "Ta", "N", "N", "N", "N", "N", "N", "N", "N", "Ta", "Ta", "Ta", "Ta", "Ta", "Ta", "Ta", "Ta", "Ta", "Ta", "N", "N", "N", "N", "N", "N", "N", "N", "N", "N", "N", "N", "N", "N", "Ta", "Ta", "Ta", "Ta", "Ta", "Ta", "Ta", "Ta", "Ta", "Ta", "N", "N", "N", "N", "N", "N", "N", "N", "N", "N", "Ta", "Ta", "Ta", "Ta", "Ta", "Ta", "Ta", "Ta", "Ta", "Ta"], "cartesian_positions_angstrom": [[-6.516, -1.49, -17.912], [-9.621, -1.075, -18.263], [-6.199, 1.548, -17.882], [-9.939, -3.974, -18.23], [-8.246, -2.689, -18.236], [-1.886, -0.547, -18.069], [-8.709, -5.77, -18.208], [-4.878, -0.168, -18.086], [-11.371, -2.377, -18.297], [-7.806, 0.187, -18.144], [-2.467, -3.72, -18.298], [-5.346, -3.246, -18.204], [-5.738, -6.248, -18.103], [-7.458, 3.307, -18.083], [-7.025, -4.525, -17.816], [-4.096, -4.931, -17.639], [-3.203, 1.071, -17.499], [-9.205, 1.866, -17.99], [-3.605, -1.927, -17.968], [-4.491, -7.827, -17.451], [-8.265, -2.662, -16.076], [-11.161, -2.267, -16.164], [-8.723, -5.73, -16.043], [-7.438, 3.165, -15.941], [-7.888, 0.085, -15.908], [-5.422, -3.156, -16.001], [-7.214, -4.413, -15.857], [-4.944, -0.163, -15.828], [-5.757, -6.132, -15.73], [-4.086, -4.816, -15.568], [-2.304, -3.669, -15.856], [-4.087, -7.795, -15.42], [-3.072, 1.024, -15.454], [-9.164, 1.835, -15.726], [-3.649, -1.913, -15.692], [-9.621, -1.275, -15.295], [-6.111, 1.623, -15.364], [-6.582, -1.483, -15.299], [-1.86, -0.702, -15.72], [-3.22, -6.036, -13.598], [-4.38, 1.974, -13.478], [-8.2, -2.018, -13.384], [-8.026, 1.882, -13.5], [-4.629, -1.984, -13.436], [-8.565, -4.266, -12.077], [-12.885, -4.234, -12.472], [-4.257, -4.167, -12.078], [-4.324, 0.007, -11.868], [-8.451, 0.005, -11.863], [-2.047, -0.025, -10.575], [-6.4, -4.317, -10.55], [-2.164, -4.188, -10.467], [-10.78, -4.211, -10.652], [-6.381, 0.008, -10.293], [-6.376, 2.244, -8.953], [-10.627, -2.143, -8.997], [-6.364, -6.426, -8.967], [-6.37, -2.204, -8.929], [-2.113, -2.079, -8.934], [-8.495, -6.372, -7.501], [-8.495, -2.124, -7.501], [-4.247, -6.372, -7.501], [-4.247, -2.124, -7.501], [-8.495, 2.124, -7.501], [-8.495, -4.248, -6.048], [-8.495, 0.0, -6.048], [-4.247, -4.248, -6.048], [-4.247, 0.0, -6.048], [0.0, 0.0, -6.048], [-10.618, -4.248, -4.501], [-10.618, 0.0, -4.501], [-6.371, -4.248, -4.501], [-6.371, 0.0, -4.501], [-2.124, 0.0, -4.501], [-6.371, 2.124, -2.952], [-10.618, -2.124, -2.952], [-6.371, -6.372, -2.952], [-6.371, -2.124, -2.952], [-2.124, -2.124, -2.952], [-8.495, -6.372, -1.5], [-8.495, -2.124, -1.5], [-4.247, -6.372, -1.5], [-4.247, -2.124, -1.5], [-8.495, 2.124, -1.5], [-8.495, -4.248, -0.047], [-8.495, 0.0, -0.047], [-4.247, -4.248, -0.047], [-4.247, 0.0, -0.047], [0.0, 0.0, -0.047], [-10.618, -4.248, 1.5], [-10.618, 0.0, 1.5], [-6.371, -4.248, 1.5], [-6.371, 0.0, 1.5], [-2.124, 0.0, 1.5], [-6.371, 2.124, 3.048], [-10.618, -2.124, 3.048], [-6.371, -6.372, 3.048], [-6.371, -2.124, 3.048], [-2.124, -2.124, 3.048], [-8.495, -6.372, 4.501], [-8.495, -2.124, 4.501], [-4.247, -6.372, 4.501], [-4.247, -2.124, 4.501], [-8.495, 2.124, 4.501], [-8.495, -4.248, 5.954], [-8.495, 0.0, 5.954], [-4.247, -4.248, 5.954], [-4.247, 0.0, 5.954], [0.0, 0.0, 5.954], [-10.618, -4.248, 7.501], [-10.618, 0.0, 7.501], [-6.371, -4.248, 7.501], [-6.371, 0.0, 7.501], [-2.124, 0.0, 7.501], [-6.423, 2.12, 9.062], [-10.654, -2.116, 9.036], [-6.389, -6.369, 9.047], [-6.277, -2.131, 9.032], [-2.12, -2.127, 9.081], [-8.453, -2.084, 10.336], [-4.213, -2.242, 10.575], [-8.526, -6.39, 10.484], [-4.279, -6.277, 10.521], [-8.517, 2.071, 10.596], [-4.332, -0.046, 11.897], [-8.386, -4.181, 11.771], [-4.225, -8.43, 11.88], [-8.586, -0.148, 12.037], [-4.13, -4.305, 12.298], [-10.492, -3.742, 13.312], [-2.173, -0.001, 13.488], [-10.466, -1.401, 13.48], [-6.427, -0.1, 13.508], [-6.485, -3.938, 13.541], [-2.087, -2.435, 13.728], [-6.734, -1.917, 15.505], [-8.718, -6.162, 15.496], [-7.525, 2.801, 15.647], [-6.221, 1.123, 15.865], [-10.034, -4.52, 15.93], [-3.265, 0.674, 15.996], [-9.868, -1.414, 15.962], [-9.185, 1.613, 16.091], [-7.004, -4.922, 15.953], [-4.472, -8.221, 16.179], [-5.817, -6.583, 16.183], [-8.39, -3.092, 16.047], [-8.041, -0.177, 16.106], [-4.934, -0.674, 16.026], [-11.307, -2.76, 16.216], [-1.983, -1.021, 16.372], [-3.757, -2.415, 15.815], [-5.389, -3.54, 16.113], [-2.373, -3.986, 16.274], [-6.25, 1.058, 18.08], [-9.922, -4.358, 18.126], [-3.276, 0.682, 18.154], [-9.152, 1.491, 18.304], [-7.125, -4.839, 18.162], [-0.408, 0.231, 18.249], [-2.084, -1.09, 18.552], [-5.746, -6.43, 18.343], [-11.343, -2.795, 18.424], [-8.215, -3.029, 18.403], [-5.373, -3.496, 18.302], [-4.987, -0.687, 18.31], [-7.831, -0.28, 18.509], [-4.575, 2.356, 17.905], [-2.493, -3.99, 18.416], [-7.479, 2.842, 18.027], [-9.648, -1.428, 18.269], [-3.664, -2.303, 17.847], [-4.108, -5.271, 18.261], [-6.65, -1.851, 17.643], [-2.484, -3.917, 21.256], [-8.039, -0.127, 20.844], [-5.06, -0.606, 21.217], [-2.042, -1.015, 20.957], [-11.448, -2.616, 20.837], [-8.47, -3.089, 20.717], [-5.475, -3.516, 21.293], [-7.54, 2.784, 20.351], [-4.572, 2.415, 20.198], [-5.907, -6.526, 20.644], [-10.15, -4.362, 20.38], [-7.043, -4.741, 20.417], [-4.197, -5.099, 20.54], [-9.786, -1.311, 20.507], [-6.238, 1.009, 20.408], [-3.425, 0.586, 20.46], [-0.35, 0.312, 20.485], [-6.686, -1.88, 20.674], [-3.81, -2.275, 20.726], [-9.4, 1.543, 20.506], [-9.655, -1.446, 22.989], [-6.8, -1.863, 23.034], [-3.739, -2.205, 23.061], [-9.253, 1.608, 23.078], [-10.188, -4.445, 22.513], [-7.269, -4.873, 22.685], [-4.244, -5.302, 22.734], [-6.274, 1.293, 22.541], [-3.352, 0.794, 22.601], [-0.363, 0.265, 22.584], [-4.681, 2.403, 23.427], [-5.935, -6.5, 23.188], [-11.476, -2.743, 23.176], [-8.564, -3.251, 23.27], [-4.979, -0.441, 23.325], [-2.034, -0.832, 23.386], [-7.522, 2.886, 23.483], [-5.495, -3.589, 23.382], [-2.562, -4.035, 23.34], [-7.802, -0.012, 23.257]]}}, {"contact_face": "(100)", "contact_strains_percent": [1.8, 1.8], "area_angstrom2": 90.2, "formula": "As25In45N61P26Ta60", "electron_barrier_eV": 0.09, "hole_barrier_eV": 0.66, "interface_energy_J_per_m2": 0.77, "rough_electron_barriers_at_the_semiconductors_upper_and_lower_faces_from_the_field_in_its_middle_eV": [-0.01, 0.18], "k_mesh": [4, 4, 1], "largest_force_eV_per_angstrom": 0.107, "relaxation_settled": true, "thickest_mixed_layer_angstrom": 0.0, "contact_atoms": 121, "contact_atoms_over_3.6_angstrom_from_the_semiconductors": 87, "structure_from_the_learned_potential": {"lattice_angstrom": [[-8.495, 4.248, 0.0], [-4.247, -8.496, 0.0], [3.898, 3.185, 44.662]], "species": ["N", "N", "N", "N", "N", "N", "N", "N", "Ta", "Ta", "N", "Ta", "Ta", "Ta", "Ta", "Ta", "Ta", "Ta", "Ta", "N", "Ta", "N", "N", "Ta", "Ta", "Ta", "Ta", "N", "Ta", "Ta", "N", "N", "N", "P", "P", "P", "P", "P", "P", "In", "In", "In", "In", "In", "As", "As", "As", "As", "As", "In", "In", "In", "In", "In", "P", "P", "P", "P", "P", "In", "In", "In", "In", "In", "As", "As", "As", "As", "As", "In", "In", "In", "In", "In", "P", "P", "P", "P", "P", "In", "In", "In", "In", "In", "As", "As", "As", "As", "As", "In", "In", "In", "In", "In", "P", "P", "P", "P", "P", "In", "In", "In", "In", "In", "As", "As", "As", "As", "As", "In", "In", "In", "In", "In", "P", "P", "P", "P", "P", "In", "In", "In", "In", "In", "As", "As", "As", "As", "As", "Ta", "N", "N", "N", "N", "Ta", "N", "Ta", "N", "N", "Ta", "N", "Ta", "Ta", "N", "Ta", "Ta", "Ta", "Ta", "Ta", "Ta", "Ta", "Ta", "Ta", "N", "N", "Ta", "N", "N", "N", "N", "N", "N", "N", "Ta", "N", "Ta", "N", "Ta", "N", "Ta", "N", "Ta", "N", "Ta", "N", "Ta", "N", "Ta", "N", "Ta", "N", "Ta", "N", "Ta", "N", "Ta", "N", "Ta", "N", "Ta", "N", "Ta", "N", "Ta", "N", "Ta", "N", "Ta", "N", "Ta", "N", "Ta", "N", "Ta", "N", "Ta", "N", "Ta", "N", "Ta", "N", "Ta", "N", "Ta", "N", "Ta", "N"], "cartesian_positions_angstrom": [[-3.961, -5.871, -17.887], [-1.272, -0.42, -17.846], [-9.79, -3.153, -17.831], [-6.687, -4.53, -17.854], [-3.996, 1.066, -17.858], [-2.434, -3.199, -17.845], [-6.761, 2.658, -17.809], [-5.558, -1.633, -17.762], [-3.367, -1.166, -17.859], [-4.617, -3.705, -17.875], [-8.2, -0.332, -17.782], [-10.176, -0.983, -17.75], [-6.084, -6.696, -17.755], [-11.914, -3.818, -17.81], [-6.278, 0.497, -17.776], [-7.625, -2.478, -17.759], [-8.876, -5.186, -17.728], [-8.841, 1.763, -17.719], [-1.154, -0.14, -15.789], [-10.545, -1.12, -15.851], [-6.777, -4.635, -15.752], [-3.254, -0.827, -15.778], [-4.722, -4.039, -15.774], [-3.972, -6.159, -15.691], [-3.879, 1.201, -15.674], [-6.619, 2.586, -15.652], [-5.578, -1.573, -15.631], [-5.948, 0.428, -15.653], [-9.458, -3.044, -15.635], [-2.941, -2.918, -15.633], [-11.672, -3.876, -15.648], [-7.392, -2.493, -15.583], [-6.054, -6.653, -15.44], [-9.054, 1.749, -15.088], [-8.782, -5.242, -14.293], [-4.257, -2.238, -13.502], [-7.833, 2.132, -13.344], [-9.661, -2.098, -13.211], [-3.417, -6.272, -13.166], [-4.095, 0.202, -12.596], [-8.731, -4.19, -11.926], [-4.185, -8.442, -11.951], [-8.521, -0.054, -11.964], [-4.241, -4.189, -11.912], [-6.198, -0.061, -10.695], [-2.202, 0.059, -10.634], [-6.473, -4.253, -10.551], [-2.117, -4.122, -10.374], [-10.693, -4.344, -10.262], [-6.373, 1.93, -8.935], [-10.616, -2.078, -8.917], [-6.382, -6.378, -8.98], [-6.36, -2.098, -8.999], [-2.12, -1.981, -8.927], [-8.495, -6.372, -7.501], [-8.495, -2.124, -7.501], [-4.247, -6.372, -7.501], [-4.247, -2.124, -7.501], [-8.495, 2.124, -7.501], [-8.495, -4.248, -6.048], [-8.495, 0.0, -6.048], [-4.247, -4.248, -6.048], [-4.247, 0.0, -6.048], [0.0, 0.0, -6.048], [-10.618, -4.248, -4.501], [-10.618, 0.0, -4.501], [-6.371, -4.248, -4.501], [-6.371, 0.0, -4.501], [-2.124, 0.0, -4.501], [-6.371, 2.124, -2.952], [-10.618, -2.124, -2.952], [-6.371, -6.372, -2.952], [-6.371, -2.124, -2.952], [-2.124, -2.124, -2.952], [-8.495, -6.372, -1.5], [-8.495, -2.124, -1.5], [-4.247, -6.372, -1.5], [-4.247, -2.124, -1.5], [-8.495, 2.124, -1.5], [-8.495, -4.248, -0.047], [-8.495, 0.0, -0.047], [-4.247, -4.248, -0.047], [-4.247, 0.0, -0.047], [0.0, 0.0, -0.047], [-10.618, -4.248, 1.5], [-10.618, 0.0, 1.5], [-6.371, -4.248, 1.5], [-6.371, 0.0, 1.5], [-2.124, 0.0, 1.5], [-6.371, 2.124, 3.048], [-10.618, -2.124, 3.048], [-6.371, -6.372, 3.048], [-6.371, -2.124, 3.048], [-2.124, -2.124, 3.048], [-8.495, -6.372, 4.501], [-8.495, -2.124, 4.501], [-4.247, -6.372, 4.501], [-4.247, -2.124, 4.501], [-8.495, 2.124, 4.501], [-8.495, -4.248, 5.954], [-8.495, 0.0, 5.954], [-4.247, -4.248, 5.954], [-4.247, 0.0, 5.954], [0.0, 0.0, 5.954], [-10.618, -4.248, 7.501], [-10.618, 0.0, 7.501], [-6.371, -4.248, 7.501], [-6.371, 0.0, 7.501], [-2.124, 0.0, 7.501], [-6.382, 2.122, 9.091], [-10.73, -2.114, 9.008], [-6.469, -6.356, 9.035], [-6.242, -2.131, 9.028], [-2.058, -2.14, 9.046], [-8.493, -2.147, 10.246], [-4.375, -6.334, 10.485], [-4.114, -2.154, 10.565], [-8.494, 2.047, 10.605], [-8.522, -6.327, 10.61], [-0.115, 0.013, 11.917], [-8.484, -4.079, 11.889], [-8.534, -0.217, 11.875], [-4.12, 0.01, 12.013], [-4.249, -4.281, 12.079], [-6.332, -0.617, 13.339], [-10.699, -3.69, 13.336], [-10.564, -1.168, 13.427], [-6.468, -3.1, 13.467], [-2.064, 0.225, 13.64], [-2.287, -1.216, 15.929], [-6.398, 2.056, 15.927], [-6.474, -4.908, 15.942], [-2.41, -3.308, 15.927], [-3.715, -6.101, 15.963], [-11.086, -4.548, 15.961], [-0.489, -0.458, 16.051], [-6.205, -0.06, 15.999], [-8.046, -0.76, 16.023], [-5.275, -1.996, 16.114], [-5.689, -6.747, 16.062], [-9.356, -3.302, 16.071], [-7.277, -3.018, 16.075], [-10.193, -1.116, 16.065], [-3.3, 0.519, 16.193], [-4.446, -4.012, 16.162], [-6.44, 2.211, 18.102], [-2.23, -3.519, 18.136], [-3.657, 0.684, 18.127], [-6.64, -4.85, 18.142], [-9.208, -3.656, 18.168], [-0.545, -0.751, 18.18], [-3.584, -6.091, 18.146], [-8.001, -0.482, 18.15], [-5.819, 0.132, 18.141], [-11.361, -4.027, 18.072], [-4.993, -1.871, 18.212], [-8.573, -5.774, 18.189], [-5.697, -6.993, 18.166], [-8.604, 1.488, 18.14], [-7.17, -2.652, 18.211], [-4.465, -4.036, 18.18], [-9.933, -1.459, 18.221], [-2.78, -1.39, 18.117], [-5.559, -7.021, 20.386], [-6.243, 2.076, 20.336], [-4.174, -4.274, 20.301], [-9.4, -3.383, 20.355], [-3.06, -1.292, 20.333], [-7.804, -0.688, 20.356], [-11.428, -4.351, 20.297], [-3.487, 0.916, 20.383], [-10.042, -1.214, 20.354], [-6.297, -4.954, 20.334], [-8.444, 1.549, 20.356], [-5.113, -2.263, 20.384], [-8.491, -5.484, 20.365], [-0.917, -0.681, 20.34], [-7.212, -2.927, 20.355], [-3.46, -6.44, 20.32], [-5.582, -0.028, 20.35], [-2.131, -3.285, 20.347], [-3.704, -6.31, 22.49], [-8.708, -5.764, 22.518], [-2.217, -3.589, 22.519], [-7.1, -2.564, 22.525], [-0.696, -0.484, 22.497], [-5.899, 0.134, 22.518], [-9.128, -3.549, 22.527], [-5.92, -6.926, 22.529], [-8.002, -0.503, 22.531], [-4.459, -4.125, 22.479], [-6.622, 2.199, 22.467], [-2.768, -1.396, 22.503], [-6.611, -4.812, 22.515], [-11.258, -4.111, 22.486], [-4.982, -1.907, 22.513], [-10.005, -1.52, 22.516], [-3.715, 0.656, 22.532], [-8.753, 1.613, 22.506], [-9.916, -1.181, 24.674], [-6.287, -4.95, 24.7], [-8.598, 1.338, 24.644], [-5.083, -2.209, 24.716], [-11.537, -4.136, 24.668], [-3.529, 0.986, 24.695], [-7.216, -2.9, 24.691], [-3.471, -6.276, 24.648], [-5.572, 0.006, 24.672], [-2.251, -3.285, 24.716], [-8.486, -5.434, 24.652], [-0.862, -0.801, 24.634], [-4.19, -4.254, 24.618], [-9.429, -3.37, 24.74], [-3.047, -1.212, 24.654], [-7.678, -0.736, 24.669], [-5.603, -7.068, 24.692], [-6.433, 2.189, 24.65]]}, "structure_relaxed_in_r2scan": {"lattice_angstrom": [[-8.495, 4.248, 0.0], [-4.247, -8.496, 0.0], [3.785, 3.193, 44.655]], "species": ["N", "N", "N", "N", "N", "N", "N", "N", "Ta", "Ta", "N", "Ta", "Ta", "Ta", "Ta", "Ta", "Ta", "Ta", "Ta", "N", "Ta", "N", "N", "Ta", "Ta", "Ta", "Ta", "N", "Ta", "Ta", "N", "N", "N", "P", "P", "P", "P", "P", "P", "In", "In", "In", "In", "In", "As", "As", "As", "As", "As", "In", "In", "In", "In", "In", "P", "P", "P", "P", "P", "In", "In", "In", "In", "In", "As", "As", "As", "As", "As", "In", "In", "In", "In", "In", "P", "P", "P", "P", "P", "In", "In", "In", "In", "In", "As", "As", "As", "As", "As", "In", "In", "In", "In", "In", "P", "P", "P", "P", "P", "In", "In", "In", "In", "In", "As", "As", "As", "As", "As", "In", "In", "In", "In", "In", "P", "P", "P", "P", "P", "In", "In", "In", "In", "In", "As", "As", "As", "As", "As", "Ta", "N", "N", "N", "N", "Ta", "N", "Ta", "N", "N", "Ta", "N", "Ta", "Ta", "N", "Ta", "Ta", "Ta", "Ta", "Ta", "Ta", "Ta", "Ta", "Ta", "N", "N", "Ta", "N", "N", "N", "N", "N", "N", "N", "Ta", "N", "Ta", "N", "Ta", "N", "Ta", "N", "Ta", "N", "Ta", "N", "Ta", "N", "Ta", "N", "Ta", "N", "Ta", "N", "Ta", "N", "Ta", "N", "Ta", "N", "Ta", "N", "Ta", "N", "Ta", "N", "Ta", "N", "Ta", "N", "Ta", "N", "Ta", "N", "Ta", "N", "Ta", "N", "Ta", "N", "Ta", "N", "Ta", "N", "Ta", "N", "Ta", "N"], "cartesian_positions_angstrom": [[-3.979, -5.781, -17.857], [-1.305, -0.41, -17.867], [-9.858, -3.078, -17.847], [-6.735, -4.499, -17.853], [-4.04, 1.109, -17.856], [-2.478, -3.157, -17.92], [-6.894, 2.707, -17.809], [-5.603, -1.629, -17.768], [-3.409, -1.155, -17.949], [-4.64, -3.674, -17.887], [-8.226, -0.315, -17.829], [-10.226, -0.89, -17.741], [-6.12, -6.643, -17.746], [-12.0, -3.721, -17.94], [-6.295, 0.551, -17.795], [-7.666, -2.477, -17.76], [-8.975, -5.157, -17.578], [-8.941, 1.758, -17.614], [-1.345, -0.113, -15.849], [-10.625, -1.056, -15.848], [-6.798, -4.602, -15.742], [-3.381, -0.845, -15.845], [-4.776, -3.958, -15.832], [-4.079, -6.131, -15.711], [-3.92, 1.25, -15.631], [-6.643, 2.574, -15.669], [-5.609, -1.499, -15.667], [-6.002, 0.479, -15.632], [-9.443, -2.967, -15.661], [-2.874, -2.95, -15.696], [-11.879, -3.833, -15.762], [-7.412, -2.443, -15.58], [-6.126, -6.61, -15.375], [-9.108, 1.855, -15.039], [-8.859, -5.132, -14.321], [-4.211, -2.282, -13.566], [-7.827, 2.15, -13.321], [-9.677, -2.064, -13.237], [-3.42, -6.292, -13.174], [-4.042, 0.152, -12.657], [-8.732, -4.131, -11.927], [-4.152, -8.438, -11.913], [-8.536, -0.037, -11.992], [-4.244, -4.188, -11.92], [-6.193, -0.079, -10.734], [-2.202, 0.056, -10.642], [-6.47, -4.256, -10.542], [-2.116, -4.125, -10.38], [-10.67, -4.349, -10.235], [-6.373, 1.896, -8.951], [-10.616, -2.076, -8.917], [-6.382, -6.386, -8.983], [-6.358, -2.092, -9.008], [-2.121, -1.976, -8.936], [-8.495, -6.372, -7.501], [-8.495, -2.124, -7.501], [-4.247, -6.372, -7.501], [-4.247, -2.124, -7.501], [-8.495, 2.124, -7.501], [-8.495, -4.248, -6.048], [-8.495, 0.0, -6.048], [-4.247, -4.248, -6.048], [-4.247, 0.0, -6.048], [0.0, 0.0, -6.048], [-10.618, -4.248, -4.501], [-10.618, 0.0, -4.501], [-6.371, -4.248, -4.501], [-6.371, 0.0, -4.501], [-2.124, 0.0, -4.501], [-6.371, 2.124, -2.952], [-10.618, -2.124, -2.952], [-6.371, -6.372, -2.952], [-6.371, -2.124, -2.952], [-2.124, -2.124, -2.952], [-8.495, -6.372, -1.5], [-8.495, -2.124, -1.5], [-4.247, -6.372, -1.5], [-4.247, -2.124, -1.5], [-8.495, 2.124, -1.5], [-8.495, -4.248, -0.047], [-8.495, 0.0, -0.047], [-4.247, -4.248, -0.047], [-4.247, 0.0, -0.047], [0.0, 0.0, -0.047], [-10.618, -4.248, 1.5], [-10.618, 0.0, 1.5], [-6.371, -4.248, 1.5], [-6.371, 0.0, 1.5], [-2.124, 0.0, 1.5], [-6.371, 2.124, 3.048], [-10.618, -2.124, 3.048], [-6.371, -6.372, 3.048], [-6.371, -2.124, 3.048], [-2.124, -2.124, 3.048], [-8.495, -6.372, 4.501], [-8.495, -2.124, 4.501], [-4.247, -6.372, 4.501], [-4.247, -2.124, 4.501], [-8.495, 2.124, 4.501], [-8.495, -4.248, 5.954], [-8.495, 0.0, 5.954], [-4.247, -4.248, 5.954], [-4.247, 0.0, 5.954], [0.0, 0.0, 5.954], [-10.618, -4.248, 7.501], [-10.618, 0.0, 7.501], [-6.371, -4.248, 7.501], [-6.371, 0.0, 7.501], [-2.124, 0.0, 7.501], [-6.381, 2.124, 9.095], [-10.726, -2.117, 9.023], [-6.459, -6.358, 9.039], [-6.24, -2.131, 9.042], [-2.046, -2.138, 9.052], [-8.488, -2.141, 10.258], [-4.372, -6.321, 10.48], [-4.108, -2.139, 10.55], [-8.485, 2.056, 10.612], [-8.516, -6.31, 10.599], [-0.088, 0.032, 11.927], [-8.491, -4.066, 11.916], [-8.519, -0.212, 11.9], [-4.104, 0.028, 12.006], [-4.214, -4.261, 12.074], [-6.307, -0.603, 13.327], [-10.691, -3.639, 13.354], [-10.581, -1.127, 13.419], [-6.416, -3.093, 13.461], [-2.056, 0.244, 13.621], [-2.371, -1.179, 15.936], [-6.531, 2.115, 15.84], [-6.633, -4.915, 15.86], [-2.515, -3.23, 15.855], [-3.781, -6.052, 16.014], [-11.24, -4.462, 15.992], [-0.58, -0.382, 16.049], [-6.309, 0.069, 15.968], [-8.118, -0.688, 15.972], [-5.402, -1.915, 16.159], [-5.771, -6.686, 15.998], [-9.448, -3.208, 16.144], [-7.297, -2.993, 16.028], [-10.186, -0.999, 16.056], [-3.387, 0.574, 16.172], [-4.588, -3.984, 16.104], [-6.513, 2.245, 17.979], [-2.336, -3.466, 18.032], [-3.804, 0.7, 18.073], [-6.72, -4.767, 18.07], [-9.284, -3.592, 18.144], [-0.649, -0.739, 18.179], [-3.642, -6.005, 18.17], [-8.106, -0.451, 18.135], [-5.919, 0.174, 18.16], [-11.442, -3.967, 18.105], [-5.018, -1.791, 18.186], [-8.676, -5.693, 18.182], [-5.758, -6.88, 18.111], [-8.688, 1.513, 18.162], [-7.259, -2.573, 18.21], [-4.576, -3.982, 18.133], [-10.024, -1.395, 18.259], [-2.85, -1.324, 18.155], [-5.671, -6.852, 20.402], [-6.369, 2.055, 20.212], [-4.3, -4.228, 20.236], [-9.52, -3.327, 20.28], [-3.119, -1.191, 20.342], [-7.931, -0.618, 20.342], [-11.464, -4.353, 20.296], [-3.558, 0.992, 20.253], [-10.198, -1.149, 20.41], [-6.47, -4.844, 20.315], [-8.556, 1.612, 20.372], [-5.172, -2.174, 20.397], [-8.664, -5.47, 20.357], [-0.956, -0.509, 20.352], [-7.366, -2.873, 20.365], [-3.549, -6.448, 20.266], [-5.612, 0.033, 20.399], [-2.233, -3.236, 20.278], [-3.844, -6.304, 22.394], [-8.785, -5.705, 22.529], [-2.181, -3.54, 22.439], [-7.216, -2.533, 22.522], [-0.826, -0.392, 22.568], [-6.006, 0.159, 22.534], [-9.225, -3.493, 22.402], [-6.051, -6.879, 22.548], [-8.127, -0.452, 22.496], [-4.463, -4.117, 22.444], [-6.704, 2.278, 22.38], [-2.865, -1.377, 22.455], [-6.715, -4.78, 22.547], [-11.382, -4.045, 22.438], [-5.098, -1.956, 22.601], [-10.134, -1.497, 22.539], [-3.827, 0.686, 22.412], [-8.784, 1.707, 22.572], [-10.012, -1.252, 24.666], [-6.427, -4.971, 24.703], [-8.778, 1.32, 24.717], [-5.309, -2.054, 24.886], [-11.702, -4.15, 24.567], [-3.692, 0.943, 24.638], [-7.326, -2.891, 24.677], [-3.66, -6.132, 24.55], [-5.725, 0.028, 24.662], [-2.448, -3.377, 24.673], [-8.567, -5.415, 24.625], [-1.042, -0.787, 24.669], [-4.48, -3.992, 24.6], [-9.512, -3.409, 24.696], [-3.238, -1.26, 24.57], [-7.823, -0.717, 24.579], [-5.712, -7.038, 24.706], [-6.631, 2.206, 24.642]]}}, {"contact_face": "(110)", "contact_strains_percent": [2.5, -3.4], "area_angstrom2": 54.1, "formula": "As15In28N32P15Ta29", "electron_barrier_eV": 0.28, "hole_barrier_eV": 0.47, "interface_energy_J_per_m2": 1.0, "rough_electron_barriers_at_the_semiconductors_upper_and_lower_faces_from_the_field_in_its_middle_eV": [0.08, 0.48], "k_mesh": [6, 4, 1], "largest_force_eV_per_angstrom": 0.165, "relaxation_settled": true, "thickest_mixed_layer_angstrom": 0.0, "contact_atoms": 61, "contact_atoms_over_3.6_angstrom_from_the_semiconductors": 45, "structure_from_the_learned_potential": {"lattice_angstrom": [[4.247, 4.248, 0.0], [-8.495, 4.248, 0.0], [-0.177, -1.988, 42.526]], "species": ["Ta", "Ta", "Ta", "Ta", "N", "N", "N", "N", "Ta", "N", "N", "N", "N", "Ta", "Ta", "Ta", "N", "N", "N", "N", "Ta", "Ta", "Ta", "P", "P", "In", "P", "In", "In", "In", "As", "As", "As", "In", "In", "In", "P", "P", "P", "In", "In", "In", "As", "As", "As", "In", "In", "In", "P", "P", "P", "In", "In", "In", "As", "As", "As", "In", "In", "In", "P", "P", "P", "In", "In", "In", "As", "As", "As", "In", "In", "In", "P", "P", "P", "In", "In", "In", "As", "As", "As", "N", "N", "N", "N", "Ta", "Ta", "Ta", "Ta", "Ta", "Ta", "N", "N", "N", "N", "N", "N", "Ta", "Ta", "N", "N", "Ta", "Ta", "N", "N", "N", "N", "Ta", "Ta", "Ta", "Ta", "N", "N", "N", "N", "Ta", "Ta", "Ta", "Ta"], "cartesian_positions_angstrom": [[2.439, 4.549, -19.374], [0.359, 2.478, -19.364], [-4.992, 3.578, -19.228], [-2.923, 5.646, -19.234], [-4.519, 7.23, -19.337], [-6.551, 5.198, -19.298], [-1.299, 4.036, -19.202], [-3.384, 1.961, -19.158], [-7.575, 3.993, -17.828], [-1.74, 6.607, -17.725], [-0.617, 1.28, -17.855], [-3.863, 4.544, -17.66], [1.492, 3.432, -17.77], [-2.016, 2.683, -17.603], [0.068, 4.844, -17.617], [-5.495, 6.186, -17.567], [-1.284, 4.068, -16.355], [-3.369, 1.901, -16.307], [-6.534, 5.047, -16.224], [-4.366, 7.21, -16.218], [-4.96, 3.468, -16.186], [-2.725, 5.454, -16.068], [-7.674, 4.113, -14.948], [-3.68, 4.18, -14.166], [-1.871, 6.779, -14.092], [-2.933, 1.658, -14.077], [-0.316, 1.586, -13.57], [0.005, 4.034, -12.274], [-4.278, 5.189, -11.911], [-4.353, 8.106, -11.818], [-2.106, 4.272, -10.631], [-6.352, 4.277, -10.505], [1.966, 4.197, -10.44], [-2.068, 6.362, -8.986], [-6.396, 6.345, -8.907], [-2.144, 2.16, -9.0], [-4.247, 2.124, -7.501], [-4.247, 6.372, -7.501], [0.0, 2.124, -7.501], [-4.247, 4.248, -6.048], [0.0, 0.0, -6.048], [0.0, 4.248, -6.048], [-6.371, 4.248, -4.501], [2.124, 4.248, -4.501], [-2.124, 4.248, -4.501], [-2.124, 6.372, -2.952], [-6.371, 6.372, -2.952], [-2.124, 2.124, -2.952], [-4.247, 2.124, -1.5], [-4.247, 6.372, -1.5], [0.0, 2.124, -1.5], [-4.247, 4.248, -0.047], [0.0, 0.0, -0.047], [0.0, 4.248, -0.047], [-6.371, 4.248, 1.5], [2.124, 4.248, 1.5], [-2.124, 4.248, 1.5], [-2.124, 6.372, 3.048], [-6.371, 6.372, 3.048], [-2.124, 2.124, 3.048], [-4.247, 2.124, 4.501], [-4.247, 6.372, 4.501], [0.0, 2.124, 4.501], [-4.247, 4.248, 5.954], [0.0, 0.0, 5.954], [0.0, 4.248, 5.954], [-6.371, 4.248, 7.501], [2.124, 4.248, 7.501], [-2.124, 4.248, 7.501], [-2.192, 6.376, 9.043], [-6.384, 6.37, 9.034], [-2.049, 2.126, 9.058], [-0.01, 6.35, 10.37], [-4.323, 6.279, 10.558], [0.081, 2.105, 10.58], [0.07, 4.307, 11.949], [4.132, 4.143, 12.044], [-4.271, 4.073, 12.001], [-2.121, 1.136, 13.149], [-6.445, 3.203, 13.386], [-2.099, 4.929, 13.59], [-1.916, 4.639, 15.469], [-4.012, 2.467, 15.493], [-7.003, 5.461, 15.646], [3.236, 3.725, 15.65], [1.726, 5.244, 15.663], [-5.525, 3.916, 15.718], [2.333, 2.492, 16.853], [0.173, 0.44, 16.881], [-0.904, 5.609, 16.915], [-2.947, 3.634, 16.919], [-1.376, 1.983, 16.971], [0.774, 4.071, 17.035], [-4.539, 5.18, 16.983], [-2.414, 7.26, 17.053], [-3.868, 2.352, 18.592], [3.543, 3.432, 18.5], [-0.195, 2.861, 18.518], [-3.382, 6.069, 18.481], [-1.761, 4.468, 18.568], [-7.031, 5.546, 18.584], [-5.419, 3.96, 18.659], [1.956, 5.059, 18.686], [0.628, 4.159, 20.154], [-2.55, 7.346, 20.095], [-1.431, 2.104, 20.226], [-4.596, 5.301, 20.16], [2.304, 2.606, 20.102], [-0.919, 5.727, 20.118], [0.139, 0.44, 20.079], [-2.997, 3.653, 20.138], [-3.881, 2.349, 21.688], [1.435, 1.296, 21.555], [-1.744, 4.495, 21.776], [3.58, 3.433, 21.635], [1.927, 5.03, 21.722], [-5.5, 3.966, 21.641], [-0.171, 2.943, 21.763], [-3.339, 6.133, 21.717]]}, "structure_relaxed_in_r2scan": {"lattice_angstrom": [[4.247, 4.248, 0.0], [-8.495, 4.248, 0.0], [-0.134, -1.77, 42.459]], "species": ["Ta", "Ta", "Ta", "Ta", "N", "N", "N", "N", "Ta", "N", "N", "N", "N", "Ta", "Ta", "Ta", "N", "N", "N", "N", "Ta", "Ta", "Ta", "P", "P", "In", "P", "In", "In", "In", "As", "As", "As", "In", "In", "In", "P", "P", "P", "In", "In", "In", "As", "As", "As", "In", "In", "In", "P", "P", "P", "In", "In", "In", "As", "As", "As", "In", "In", "In", "P", "P", "P", "In", "In", "In", "As", "As", "As", "In", "In", "In", "P", "P", "P", "In", "In", "In", "As", "As", "As", "N", "N", "N", "N", "Ta", "Ta", "Ta", "Ta", "Ta", "Ta", "N", "N", "N", "N", "N", "N", "Ta", "Ta", "N", "N", "Ta", "Ta", "N", "N", "N", "N", "Ta", "Ta", "Ta", "Ta", "N", "N", "N", "N", "Ta", "Ta", "Ta", "Ta"], "cartesian_positions_angstrom": [[2.439, 4.614, -19.416], [0.333, 2.496, -19.422], [-5.017, 3.591, -19.264], [-2.846, 5.765, -19.233], [-4.534, 7.232, -19.331], [-6.54, 5.22, -19.328], [-1.283, 4.106, -19.106], [-3.417, 1.989, -19.069], [-7.63, 4.08, -17.82], [-1.755, 6.686, -17.663], [-0.632, 1.325, -17.834], [-3.905, 4.626, -17.696], [1.488, 3.465, -17.812], [-2.006, 2.707, -17.575], [0.105, 4.839, -17.561], [-5.528, 6.206, -17.57], [-1.327, 4.144, -16.354], [-3.383, 1.949, -16.302], [-6.577, 5.154, -16.214], [-4.399, 7.23, -16.215], [-5.033, 3.564, -16.192], [-2.789, 5.545, -16.087], [-7.711, 4.17, -14.966], [-3.664, 4.224, -14.173], [-1.894, 6.834, -14.083], [-2.955, 1.659, -14.06], [-0.33, 1.628, -13.557], [0.004, 4.044, -12.269], [-4.312, 5.19, -11.886], [-4.363, 8.092, -11.863], [-2.116, 4.275, -10.631], [-6.371, 4.265, -10.505], [1.966, 4.197, -10.435], [-2.067, 6.358, -8.983], [-6.398, 6.332, -8.911], [-2.142, 2.161, -9.001], [-4.247, 2.124, -7.501], [-4.247, 6.372, -7.501], [0.0, 2.124, -7.501], [-4.247, 4.248, -6.048], [0.0, 0.0, -6.048], [0.0, 4.248, -6.048], [-6.371, 4.248, -4.501], [2.124, 4.248, -4.501], [-2.124, 4.248, -4.501], [-2.124, 6.372, -2.952], [-6.371, 6.372, -2.952], [-2.124, 2.124, -2.952], [-4.247, 2.124, -1.5], [-4.247, 6.372, -1.5], [0.0, 2.124, -1.5], [-4.247, 4.248, -0.047], [0.0, 0.0, -0.047], [0.0, 4.248, -0.047], [-6.371, 4.248, 1.5], [2.124, 4.248, 1.5], [-2.124, 4.248, 1.5], [-2.124, 6.372, 3.048], [-6.371, 6.372, 3.048], [-2.124, 2.124, 3.048], [-4.247, 2.124, 4.501], [-4.247, 6.372, 4.501], [0.0, 2.124, 4.501], [-4.247, 4.248, 5.954], [0.0, 0.0, 5.954], [0.0, 4.248, 5.954], [-6.371, 4.248, 7.501], [2.124, 4.248, 7.501], [-2.124, 4.248, 7.501], [-2.179, 6.378, 9.042], [-6.388, 6.371, 9.038], [-2.047, 2.122, 9.059], [0.0, 6.367, 10.382], [-4.309, 6.292, 10.544], [0.067, 2.105, 10.583], [0.015, 4.308, 11.943], [4.147, 4.145, 12.037], [-4.303, 4.111, 11.995], [-2.145, 1.071, 13.122], [-6.435, 3.252, 13.397], [-2.105, 5.013, 13.579], [-1.826, 4.769, 15.447], [-3.91, 2.614, 15.452], [-6.864, 5.622, 15.559], [3.355, 3.935, 15.583], [1.779, 5.45, 15.631], [-5.376, 4.049, 15.656], [2.553, 2.63, 16.749], [0.264, 0.704, 16.797], [-0.817, 5.706, 16.89], [-2.851, 3.822, 16.962], [-1.249, 2.144, 16.989], [0.927, 4.238, 17.002], [-4.399, 5.394, 16.896], [-2.244, 7.406, 16.981], [-3.791, 2.525, 18.525], [3.701, 3.629, 18.365], [-0.031, 3.103, 18.597], [-3.241, 6.306, 18.424], [-1.628, 4.642, 18.6], [-6.92, 5.707, 18.408], [-5.344, 4.208, 18.588], [2.085, 5.219, 18.704], [0.748, 4.4, 20.199], [-2.447, 7.55, 20.065], [-1.358, 2.304, 20.202], [-4.499, 5.53, 20.079], [2.375, 2.779, 19.951], [-0.802, 6.001, 20.085], [0.238, 0.659, 19.938], [-2.953, 3.856, 20.104], [-3.777, 2.594, 21.687], [1.507, 1.534, 21.481], [-1.658, 4.721, 21.641], [3.636, 3.659, 21.501], [2.002, 5.282, 21.779], [-5.419, 4.199, 21.556], [-0.122, 3.169, 21.758], [-3.306, 6.334, 21.688]]}}], "notes_on_the_results": {"notes": ["in cells 1, 2 and 3 the two interfaces together are rich in the semiconductor's anions, as the search could choose among a face's endings and add atoms; a real contact with fewer to draw on could have another barrier", "at this strain the contact's ideal crystal is unstable, and distorts in the cell as it does in the bulk; the interface energy is rough, since a thin film needn't distort just as that bulk does, and each 0.03 eV an atom between them is worth about 0.3 J/m², or 32% of the interface energy", "in cells 2 and 4 the relaxation counts as settled only because its last two steps gained under 0.03 eV, so its energy could fall further", "at electron barriers under 0.10 eV the Fermi level is inside r²SCAN's own conduction band, whose electrons may hold the barrier up", "the search could add or remove atoms at the chemical potentials given, as if from a reservoir, and the interface energy includes what that gained; had the two crystals been their only source, with pure elements left over or the alloy's proportions shifted, the same cells would give 1.38 J/m², or less if those elements reacted in turn", "along (001) this ordered alloy is a stack of pure planes, and the search tried only three of each face's four endings, so which parent compound's layer meets the contact, and a surplus of up to a plane, may come from that limit or from only a slight preference"]}, "run_times": ["structure search with the learned potential PET-MAD, 4 runs (87 to 217 atoms): 489 to 1,050 s each on 16 vCPUs (AMD EPYC, Intel Xeon).", "r²SCAN relaxation in our DFT code, 4 runs (87 to 217 atoms): 141 to 2,351 s each on 16 vCPUs (AMD EPYC).", "r²SCAN single point in our DFT code (87 atoms): 148 s on 16 vCPUs (AMD EPYC).", "r²SCAN single point in our DFT code (217 atoms): 462 s on 60 vCPUs (AMD EPYC).", "r²SCAN single point in our DFT code (119 atoms): 222 s on 16 vCPUs (AMD EPYC).", "r²SCAN relaxation of a contact's cell in our DFT code (214 atoms): 1,565 s on 32 vCPUs (Intel Xeon).", "r²SCAN single point of a contact's cell in our DFT code (214 atoms): 280 s on 60 vCPUs (AMD EPYC).", "r²SCAN single point of the bulk semiconductor in our DFT code (4 atoms): 4 s on 16 vCPUs (AMD EPYC).", "r²SCAN single points of the bulk references in our DFT code, 2 runs (1 to 4 atoms): 5 to 13 s each on 8 vCPUs (AMD EPYC, Intel Xeon).", "r²SCAN single points of the bulk references in our DFT code, 5 runs (1 to 4 atoms): 4 to 7 s each on 16 vCPUs (AMD EPYC).", "relaxation of the strained bulk contact with the learned potential PET-MAD, 4 runs (2 atoms): 10 to 13 s each on 4 vCPUs (AMD EPYC).", "relaxations of a shaken bulk supercell with the learned potential PET-MAD, 4 runs (32 to 80 atoms): 33 to 87 s each on 16 vCPUs (AMD EPYC).", "r²SCAN relaxation of a bulk supercell of the contact in our DFT code, 4 runs (32 to 80 atoms): 107 to 560 s each on 16 vCPUs (AMD EPYC, Intel Xeon).", "r²SCAN single point of a bulk supercell of the contact in our DFT code, 8 runs (32 to 80 atoms): 39 to 279 s each on 16 vCPUs (AMD EPYC, Intel Xeon)."]}